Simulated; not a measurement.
{"formula": "La6RuGe2", "space_group": "P-62m", "property": "orbital make-up of the electronic states", "method": {"name": "r²SCAN, with Löwdin's projections of the states", "program": "our DFT code", "known_error": "In our tests on 61 crystals, our DFT code and VASP agreed within 0.05 eV on a centre and 1 point on a share nine times in ten, but another choice of orbitals often changes a share by 10 to 60% of itself, and typically moves a centre by 0.1 eV, or by 0.3 for an early metal's d and 0.7 for a metal's p."}, "notes": ["Our DFT code projects the states on free atoms' orbitals, made orthogonal by Löwdin's method, and our own script averages over energy, so counts and shares are approximate.", "A shell's centre is the mean energy of the middle 80% of its filled states, over all its element's atoms, and its marks are the means around their 10% and 90% points. Its count includes its share of the bonds, so a formally empty shell has one too.", "Energies are from the Fermi level, and states are counted down to −12 eV, or −17 for La 5d, Ge 4s and Ge 4p. A shell may have gaps between its marks, so its centre is a mean and needn't be a level. Weight in a distant band can pull a mark far out, and the centre too.", "Densities of states are of both spins, and are converged to about 5%, except beside narrow peaks and in dips. Those at the Fermi level are averaged over about 0.1 eV, so beside a steep edge they take in its tail.", "The rest of the states lies in shells that aren't named, such as most elements' outer s, or in no orbital, as between the atoms. Most metals' empty p shells aren't projected on, so their neighbours' counts and shares take in part of that weight.", "The d shell of La is wide enough to take in part of the neighbours' states, so its weight in the filled states and at the Fermi level can be too high.", "The f shell of La is empty in the free atom, so its count is mixed in from other states, and its weight in the filled states and at the Fermi level depends much on the projection."], "values": {"filled_shells": {"La 5d": {"electrons_per_atom": 2.2, "centre_eV": -1.7, "lower_mark_eV": -4.3, "upper_mark_eV": -0.3}, "La 4f": {"electrons_per_atom": 0.2, "centre_eV": -1.4, "lower_mark_eV": -2.8, "upper_mark_eV": -0.2}, "Ru 4d": {"electrons_per_atom": 7.3, "centre_eV": -2.08, "lower_mark_eV": -2.7, "upper_mark_eV": -1.2}, "Ge 4s": {"electrons_per_atom": 1.4, "centre_eV": -8.04, "lower_mark_eV": -8.3, "upper_mark_eV": -7.7}, "Ge 4p": {"electrons_per_atom": 2.9, "centre_eV": -1.89, "lower_mark_eV": -2.8, "upper_mark_eV": -1.1}}, "states_at_the_fermi_level_per_eV_per_atom": 0.77, "mean_states_per_eV_per_atom_in_ranges_from_the_fermi_level": {"−1.5 to 0 eV": 0.71, "−0.3 to 0 eV": 0.6, "0 to 0.3 eV": 1.33, "0 to 1.5 eV": 1.27}, "shares_at_the_fermi_level_percent": {"La 5d": 67, "La 4f": 9, "Ru 4d": 7, "Ge 4p": 4, "Ge 4s": 1, "the rest": 12}, "states_at_the_fermi_level_per_eV_per_atom_of_its_element": {"La 5d": 0.78, "La 4f": 0.1, "Ru 4d": 0.5, "Ge 4s": 0.019, "Ge 4p": 0.16}}, "structure": {"cell": {"a": 8.101, "c": 4.518}, "sites": [["La", "3f", 0.4325, 0, 0], ["La", "3g", 0.765, 0, 0.5], ["Ru", "1a", 0, 0, 0], ["Ge", "2d", "1/3", "2/3", 0.5]], "relaxed_in": "r²SCAN", "starting_structure": "a calculated one from the Alexandria database"}, "ground_state": {"method": "r²SCAN", "program": "our DFT code", "energy_above_hull_meV_per_atom": 57, "magnetic_order": "none"}, "notes_on_the_results": {"notes": ["Within 1.5 eV of the Fermi level the density of states, per eV and atom and averaged over about 0.1 eV, is highest (2.01) at the upper end of that range. Within 1.5 eV of the Fermi level it is lowest (0.31) at −1.10 eV."]}, "run_times": {"this_property": ["Our DFT code, r²SCAN single point with density of states (9 atoms, 200 k-points, 1,500-point k-mesh for the density of states): 30 s on 16 vCPUs (AMD EPYC)."]}}